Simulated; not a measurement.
{"formula": "Ba3ZrSn2O9", "space_group": "P-3m1", "property": "lattice thermal conductivity", "of": {"temperature_K": 300}, "method": {"name": "the phonons' Boltzmann equation with three-phonon, four-phonon and isotope scattering, and wave-like tunnelling between branches, on forces from r²SCAN", "program": "The DFT code, phono3py 4.13 and FourPhonon 1.3, with our own scripts for the force constants", "known_error": "In our test of r²SCAN near 300 K on 44 crystals that are bonded in three dimensions, it lay typically 13% above single crystals' measured values and 50% above polycrystals', and one in ten was off by a factor of 2."}, "notes": ["The crystal is taken as perfectly ordered, and any mixing of its elements on one kind of site, as in a solid solution, would usually lower the conductivity, and greatly if their masses differ widely.", "The conductivity is a mean over directions, for the perfect lattice as it is at 0 K, whether or not that survives to this temperature.", "The force constants were fitted to the forces in 84 randomly displaced supercells, with Born charges found by perturbation theory with r²SCAN.", "The strongest bonds set the cubic forces' share, which says little of a loosely held atom.", "The carriers' medians are weighted by the heat that each mode carries, and that of the free path needn't be the product of the other two. These medians follow whichever modes still carry the heat, so more scattering can raise them.", "Branches are counted from the lowest at each wavevector.", "The phonons' mesh has 567 wavevectors, and a listed mode's share of the heat is that of all its equivalent wavevectors together. The modes nearest Γ also stand for the longer waves that the mesh misses, so their shares, and those of the lowest frequencies, depend on the mesh.", "Tunnelling between branches is in the conductivity, and is left out of the shares of the heat and of the medians.", "An element's sites are numbered in the order in which the structure lists them.", "Wavevectors q are in the reciprocal axes of the conventional cell.", "The values leave out spin–orbit coupling.", "The remaining notes are on the crystal's structure and ground state.", "The gap in r²SCAN is typically 20 to 30% too narrow, by our tests."], "values": {"conductivity_W_per_m_K": 7.4, "conductivity_by_axis_W_per_m_K": {"a": 7.4, "b": 7.4, "c": 7.3}, "isotopically_pure_conductivity_W_per_m_K": 7.4, "conductivity_in_100_nm_grains_W_per_m_K": 5.2, "conductivity_by_axis_within_one_100_nm_grain_W_per_m_K": {"a": 5.2, "b": 5.2, "c": 5.1}, "frequency_below_which_heat_is_carried_in_100_nm_grains_cm-1": {"50%": 132, "90%": 290}, "percent_of_heat_by_the_lowest_three_branches_in_100_nm_grains": 40, "lattice_thermal_diffusivity_mm2_per_s": 3.1, "isochoric_heat_capacity_MJ_per_m3_K": 2.38, "heat_carriers": {"median_free_path_nm": 20, "median_speed_km_per_s": 3.1, "median_lifetime_ps": 7.9, "percent_of_heat_capacity_that_carries_half_the_heat": 1.2}, "frequency_below_which_heat_is_carried_cm-1": {"50%": 77, "90%": 255}, "percent_of_heat_by_frequency_cm-1": {"0 to 50": 31, "50 to 100": 28, "100 to 150": 14, "150 to 200": 12, "200 to 250": 5, "250 to 300": 4, "300 to 350": 4, "over 350": 2}, "percent_of_heat_by_branch": {"1": 17, "2": 17, "3": 23, "4": 1, "5": 1, "6": 1, "7 to 45": 40}, "modes_that_carry_the_most_heat": [{"branch": 3, "at": "q = (1/9, 0, 0)", "equivalent_wavevectors": 6, "frequency_cm-1": 47, "speed_km_per_s": 6.2, "lifetime_ps": 39, "percent_of_heat": 8.2}, {"branch": 3, "at": "q = (0, 0, 1/7)", "equivalent_wavevectors": 2, "frequency_cm-1": 43, "speed_km_per_s": 6.3, "lifetime_ps": 52, "percent_of_heat": 3.8}, {"branch": 2, "at": "q = (1/9, 0, 0)", "equivalent_wavevectors": 6, "frequency_cm-1": 27, "speed_km_per_s": 3.6, "lifetime_ps": 46, "percent_of_heat": 3.3}, {"branch": 1, "at": "q = (1/9, 0, 0)", "equivalent_wavevectors": 6, "frequency_cm-1": 27, "speed_km_per_s": 3.5, "lifetime_ps": 48, "percent_of_heat": 3.3}, {"branch": 3, "at": "q = (1/9, 0, 1/7)", "equivalent_wavevectors": 6, "frequency_cm-1": 62, "speed_km_per_s": 5.8, "lifetime_ps": 20, "percent_of_heat": 3.1}, {"branch": 3, "at": "q = (0, 1/9, 1/7)", "equivalent_wavevectors": 6, "frequency_cm-1": 62, "speed_km_per_s": 5.6, "lifetime_ps": 19, "percent_of_heat": 2.8}, {"branch": 2, "at": "q = (0, 1/9, 1/7)", "equivalent_wavevectors": 6, "frequency_cm-1": 36, "speed_km_per_s": 3.4, "lifetime_ps": 39, "percent_of_heat": 2.1}, {"branch": 1, "at": "q = (0, 1/9, 1/7)", "equivalent_wavevectors": 6, "frequency_cm-1": 36, "speed_km_per_s": 3.4, "lifetime_ps": 37, "percent_of_heat": 2.0}], "heat_capacity_weighted_anharmonic_linewidth_percent_of_frequency": 2.0, "cubic_forces_at_classical_thermal_displacements_percent_of_harmonic": 14, "four_phonon_percent_of_heat_carrying_phonons_scattering": 11, "tunnelling_percent_of_conductivity": 8}, "structure": {"cell": {"a": 5.875, "c": 7.197}, "sites": [["Ba", "1a", 0, 0, 0], ["Ba", "2d", "1/3", "2/3", 0.3302], ["Zr", "1b", 0, 0, 0.5], ["Sn", "2d", "1/3", "2/3", 0.8339], ["O", "3e", 0.5, 0, 0], ["O", "6i", 0.1677, 0.8323, 0.6683]], "relaxed_in": "r²SCAN", "starting_structure": "a calculated one from the Alexandria database"}, "ground_state": {"method": "r²SCAN", "program": "dft", "energy_above_hull_meV_per_atom": 0, "magnetic_order": "none"}, "notes_on_the_results": {"notes": ["The conductivity would be 13% higher without four-phonon scattering, and unchanged in the relaxation-time approximation.", "Our own correction for the longest sound waves, which phono3py's mesh samples poorly, gives 13% of the conductivity.", "The grains' walls are taken to scatter every phonon. The conductivity in grains includes 0.60 W/(m K) of tunnelling, which was calculated again with the walls' scattering added to the modes' widths. The values by axis within one grain include tunnelling.", "Tunnelling isn't calculated again for the mean values without four-phonon scattering and with one isotope of each element, but is held at 0.60 W/(m K).", "By the fitted force constants, the lowest optical mode at Γ is 100 cm⁻¹, moving the atoms mostly along c, with 94% of its kinetic energy on Ba (62% on Ba1 and 32% on Ba2); and the lowest mode of the waves that double the cell, at A, is 72 cm⁻¹, moving the atoms mostly perpendicular to c, with 75% of its kinetic energy on Ba (75% on Ba2) and 11% on Zr. A mode can be low because its atoms are heavy, so these shares needn't show which atom is held most loosely.", "A separate calculation of its harmonic spectrum, by frozen waves, found no imaginary mode at its own wavevectors."]}, "run_times": {"this_property": ["Drawing of randomly displaced supercells: 2 s on 4 vCPUs (AMD EPYC).", "r²SCAN single point, 66 runs: from 7 s (75 atoms, 4 k-points) to 17 s (75 atoms, 9 k-points) on 16 vCPUs (AMD EPYC), summing to 12 min.", "r²SCAN single point, 22 runs: from 14 s (45 atoms, 6 k-points) to 28 s (45 atoms, 2×2×2 k-mesh) on 4 vCPUs (AMD EPYC), summing to 7.4 min.", "r²SCAN DFPT permittivity and Born charges with their ground state (15 atoms, 4×4×4 k-mesh, further k-points of its own for the field's response): 15 s on 16 vCPUs (AMD EPYC).", "phono3py and FourPhonon, phonon Boltzmann transport with three-phonon scattering and randomly sampled four-phonon processes, after a fit of force constants to given forces (15 atoms, 567 three-phonon q-points): 4.4 min on 16 vCPUs (AMD EPYC).", "Together these used 4.9 vCPU-hours."]}}